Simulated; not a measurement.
{"formula": "FeZrF6", "space_group": "Immm", "property": "orbital make-up of the electronic states", "method": {"name": "r²SCAN+U (U = 2.5 eV on Fe), with Löwdin's projections of the states", "program": "our DFT code", "known_error": "In our tests on eleven compounds of Cr to Ni, VASP's U, which acts on other orbitals than our DFT code's, gave the d states 1 to 9 points more of the valence edge, in one made the lowest empty state another band's, and moved the d states' centre up by up to 0.4 eV and the anion's p down by up to 0.6 in the five where those were compared, while another choice of orbitals often changes a share by 10 to 60% of itself."}, "notes": ["Our DFT code projects the states on free atoms' orbitals, made orthogonal by Löwdin's method, and our own script averages over energy, so counts and shares are approximate.", "A shell's centre is the mean energy of the middle 80% of its filled states, over all its element's atoms, and its marks are the means around their 10% and 90% points. Its count includes its share of the bonds, so a formally empty shell has one too.", "What a shell has below the lowest energy that is counted, as in the 2s bands of N, O and F, is left out, so its count can be short.", "Energies are from the valence-band top, and states are counted down to −12 eV. A shell may have gaps between its marks, so its centre is a mean and needn't be a level. Weight in a distant band can pull a mark far out, and the centre too.", "The U lowers the filled states of the shell that it acts on and raises the empty ones, so these figures depend on its size.", "The shares of the highest filled and the lowest empty state are means over any states that are degenerate with them. Those within 0.3 eV can differ, since a flatter band nearby can outweigh that state.", "The rest of the states lies in shells that aren't named, such as most elements' outer s, or in no orbital, as between the atoms. Most metals' empty p shells aren't projected on, so their neighbours' counts and shares take in part of that weight.", "The remaining notes are on the crystal's structure and ground state.", "In our tests on five chlorides and bromides, the gap in r²SCAN with a U was up to 1.5 eV too narrow. We have tested no fluoride, whose gap may be several eV too narrow.", "r²SCAN+U can choose the wrong magnetic order, or give one to a crystal that really has none.", "With a U, an order of the d orbitals can distort a crystal far more than it really does."], "caution": "The crystal's structure or ground state is in some doubt; see the notes after the results.", "structure": {"cell": {"a": 5.681, "b": 5.828, "c": 8.191}, "sites": [["Fe", "2a", 0, 0, 0], ["Zr", "2c", 0.5, 0.5, 0], ["F", "4i", 0, 0, 0.255], ["F", "8n", 0.2492, 0.2553, 0]], "relaxed_in": "r²SCAN+U (U = 2.5 eV on Fe)", "starting_structure": "a calculated one from the Materials Project"}, "values": {"filled_shells": {"Fe 3d": {"electrons_per_atom": 6.1, "centre_eV": -3.35, "lower_mark_eV": -6.7, "upper_mark_eV": -0.4}, "Zr 4d": {"electrons_per_atom": 1.5, "centre_eV": -6.4, "lower_mark_eV": -7.7, "upper_mark_eV": -5.0}, "F 2p": {"electrons_per_atom": 5.6, "centre_eV": -5.44, "lower_mark_eV": -7.1, "upper_mark_eV": -4.3}}, "shares_within_0.3_eV_of_the_valence_band_top_percent": {"Fe 3d": 93, "F 2p": 5, "Zr 4d": 1}, "shares_within_0.3_eV_of_the_conduction_band_bottom_percent": {"Fe 3d": 52, "Zr 4d": 39, "F 2p": 6, "the rest": 3}, "shares_of_the_highest_filled_state_percent": {"Fe 3d": 93, "F 2p": 7}, "shares_of_the_lowest_empty_state_percent": {"Fe 3d": 53, "Zr 4d": 39, "F 2p": 5, "the rest": 3}}, "ground_state": {"method": "r²SCAN+U", "program": "our DFT code", "energy_above_hull_meV_per_atom": 22, "magnetic_order": "antiferromagnetic"}, "notes_on_the_results": {"notes": ["The remaining notes are on the crystal's structure and ground state.", "The crystal's relaxation began in space group Fm-3m with 8 atoms in the primitive cell, and didn't keep that symmetry.", "The electrons with a U may settle in several states, and this is the lowest that a search found in this cell."]}, "run_times": {"this_property": ["Our DFT code, r²SCAN+U single point with density of states (16 atoms, 6×6×6 k-mesh, 12×12×12 k-mesh for the density of states, spin-polarised): 2.4 min on 16 vCPUs (AMD EPYC)."]}}